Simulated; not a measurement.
{"formula": "La3AgSiS7", "space_group": "P6_3", "property": "lattice thermal conductivity", "of": {"temperature_K": 600}, "method": {"name": "the phonons' Boltzmann equation with three-phonon, four-phonon and isotope scattering, and wave-like tunnelling between branches, on forces from r²SCAN", "program": "The DFT code, phono3py 4.13 and FourPhonon 1.3, with our own scripts for the force constants", "known_error": "In our test of r²SCAN near 300 K on 44 crystals that are bonded in three dimensions, it lay typically 13% above single crystals' measured values and 50% above polycrystals', and one in ten was off by a factor of 2."}, "notes": ["The conductivity is a mean over directions, for the perfect lattice as it is at 0 K, whether or not that survives to this temperature.", "The force constants were fitted to the forces in 58 randomly displaced supercells, with Born charges found by perturbation theory with r²SCAN.", "The strongest bonds set the cubic forces' share, which says little of a loosely held atom.", "The carriers' medians are weighted by the heat that each mode carries, and that of the free path needn't be the product of the other two. These medians follow whichever modes still carry the heat, so more scattering can raise them.", "The carriers' speed along a direction is only its part that way, and the figures that name no direction are of the mean.", "Branches are counted from the lowest at each wavevector.", "The phonons' mesh has 275 wavevectors, and a listed mode's share of the heat is that of all its equivalent wavevectors together. The modes nearest Γ also stand for the longer waves that the mesh misses, so their shares, and those of the lowest frequencies, depend on the mesh.", "Tunnelling between branches is in the conductivity, and is left out of the shares of the heat and of the medians.", "The grains' walls are taken to scatter every phonon. The values by axis within one grain have the bulk crystal's tunnelling.", "Wavevectors q are in the reciprocal axes of the conventional cell.", "The remaining notes are on the crystal's structure and ground state.", "r²SCAN puts Cu's and Ag's filled d levels too high, so such a compound's gap is typically 0.6 to 1.1 eV too narrow, and can close."], "structure": {"cell": {"a": 10.497, "c": 5.817}, "sites": [["Ag", "2a", 0, 0, 0], ["La", "6c", 0.121, 0.3596, 0.0363], ["Si", "2b", "1/3", "2/3", 0.6251], ["S", "2b", "1/3", "2/3", 0.2638], ["S", "6c", 0.0868, 0.2637, 0.5243], ["S", "6c", 0.1194, 0.5935, 0.7659]], "relaxed_in": "r²SCAN", "starting_structure": "a measured one from the Crystallography Open Database"}, "values": {"conductivity_W_per_m_K": 1.2, "conductivity_by_axis_W_per_m_K": {"a": 0.88, "b": 0.88, "c": 1.8}, "isotopically_pure_conductivity_W_per_m_K": 1.2, "conductivity_in_100_nm_grains_W_per_m_K": 1.0, "conductivity_by_axis_within_one_100_nm_grain_W_per_m_K": {"a": 0.74, "b": 0.74, "c": 1.6}, "frequency_below_which_heat_is_carried_in_100_nm_grains_cm-1": {"50%": 46, "90%": 100}, "percent_of_heat_by_the_lowest_three_branches_in_100_nm_grains": 61, "lattice_thermal_diffusivity_mm2_per_s": 0.69, "isochoric_heat_capacity_MJ_per_m3_K": 1.74, "heat_carriers": {"median_free_path_nm": 15, "median_speed_km_per_s": 2.3, "median_lifetime_ps": 7.3, "percent_of_heat_capacity_that_carries_half_the_heat": 0.9}, "heat_carriers_along_the_best_direction": {"median_speed_km_per_s": 1.8, "median_lifetime_ps": 5.8, "percent_of_heat_capacity_that_carries_half_the_heat": 0.9}, "heat_carriers_along_the_worst_direction": {"median_speed_km_per_s": 1.8, "median_lifetime_ps": 8.0, "percent_of_heat_capacity_that_carries_half_the_heat": 0.22}, "frequency_below_which_heat_is_carried_cm-1": {"50%": 45, "90%": 94}, "percent_of_heat_by_frequency_cm-1": {"0 to 20": 14, "20 to 40": 29, "40 to 60": 31, "60 to 80": 12, "80 to 100": 6, "100 to 120": 3, "120 to 140": 1, "over 140": 4}, "percent_of_heat_by_branch": {"1": 21, "2": 27, "3": 17, "4": 10, "5": 4, "6": 3, "7 to 72": 16}, "modes_that_carry_the_most_heat": [{"branch": 4, "at": "q = (1/5, 0, 1/11)", "equivalent_wavevectors": 12, "frequency_cm-1": 46, "speed_km_per_s": 3.8, "lifetime_ps": 7.3, "percent_of_heat": 5.9}, {"branch": 2, "at": "q = (1/5, 0, 1/11)", "equivalent_wavevectors": 12, "frequency_cm-1": 24, "speed_km_per_s": 2.5, "lifetime_ps": 16, "percent_of_heat": 5.8}, {"branch": 1, "at": "q = (1/5, 0, 0)", "equivalent_wavevectors": 6, "frequency_cm-1": 19, "speed_km_per_s": 2.4, "lifetime_ps": 25, "percent_of_heat": 4.7}, {"branch": 2, "at": "q = (1/5, 0, 0)", "equivalent_wavevectors": 6, "frequency_cm-1": 20, "speed_km_per_s": 2.6, "lifetime_ps": 20, "percent_of_heat": 4.6}, {"branch": 3, "at": "q = (1/5, 0, 0)", "equivalent_wavevectors": 6, "frequency_cm-1": 34, "speed_km_per_s": 3.0, "lifetime_ps": 11, "percent_of_heat": 3.3}, {"branch": 1, "at": "q = (1/5, 0, 1/11)", "equivalent_wavevectors": 12, "frequency_cm-1": 23, "speed_km_per_s": 2.5, "lifetime_ps": 9.0, "percent_of_heat": 3.1}, {"branch": 3, "at": "q = (0, 0, 1/11)", "equivalent_wavevectors": 2, "frequency_cm-1": 26, "speed_km_per_s": 4.7, "lifetime_ps": 16, "percent_of_heat": 2.9}, {"branch": 1, "at": "q = (0, 0, 1/11)", "equivalent_wavevectors": 2, "frequency_cm-1": 14, "speed_km_per_s": 2.6, "lifetime_ps": 43, "percent_of_heat": 2.3}], "heat_capacity_weighted_anharmonic_linewidth_percent_of_frequency": 3.9, "cubic_forces_at_classical_thermal_displacements_percent_of_harmonic": 24, "four_phonon_percent_of_heat_carrying_phonons_scattering": 13, "tunnelling_percent_of_conductivity": 22}, "ground_state": {"method": "r²SCAN", "program": "dft", "energy_above_hull_meV_per_atom": 0, "magnetic_order": "none"}, "notes_on_the_results": {"notes": ["The conductivity would be 14% higher without four-phonon scattering, and unchanged in the relaxation-time approximation.", "Our own correction for the longest sound waves, which phono3py's mesh samples poorly, gives 11% of the conductivity.", "Tunnelling isn't calculated again for the mean values without four-phonon scattering, with one isotope of each element and in grains, but is held at 0.26 W/(m K).", "By the fitted force constants, the lowest optical mode at Γ is 35 cm⁻¹, moving the atoms mostly along c, with 84% of its kinetic energy on Ag and 12% on La; and the lowest mode of the waves that double the cell, at M, is 31 cm⁻¹, moving the atoms mostly along c, with 91% of its kinetic energy on Ag. Under 40 cm⁻¹ the fit can be off by tens of cm⁻¹, and can hide a weak instability.", "A separate calculation of its harmonic spectrum, by frozen waves, found no imaginary mode at its own wavevectors."]}, "run_times": {"this_property": ["Drawing of randomly displaced supercells: 2 s on 4 vCPUs (AMD EPYC).", "r²SCAN single point, 62 runs: from 13 s (72 atoms, 3 k-points) to 1.7 min (120 atoms, 9 k-points) on 16 vCPUs (AMD EPYC), summing to 35 min.", "r²SCAN DFPT permittivity and Born charges with their ground state (24 atoms, 45 k-points, further k-points of its own for the field's response): 58 s on 16 vCPUs (AMD EPYC).", "phono3py and FourPhonon, phonon Boltzmann transport with three-phonon scattering and randomly sampled four-phonon processes, after a fit of force constants to given forces (24 atoms, 275 three-phonon q-points): 3.9 min on 16 vCPUs (AMD EPYC).", "Together these used 10 vCPU-hours."]}}